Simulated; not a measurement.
{"material": "amorphous Ti₀.₉Sc₀.₁O₁.₉₅ on GaAs", "family": "amorphous insulators on silicon, germanium and other cubic channels", "design": {"channel": "GaAs", "host": "Ti", "guest": "Sc", "share": 0.1, "nitrogen": 0}, "what": "one periodic stack of amorphous Ti₀.₉Sc₀.₁O₁.₉₅ and GaAs(001), with two interfaces", "formula": "Ga48Sc4Ti40As40O98", "method": "A stack is periodic, with two abrupt interfaces on GaAs(001), and has no native oxide, interlayer, hydrogen or fixed charge. Both of the channel's faces end in Ga. The insulator has just enough extra anions to take the electrons of the faces' cut bonds. The insulator was melted and quenched between the faces by the learned potential PET-MAD, with every mass set to 25 u, under restraints that keep the channel whole, its back bonds free of anions, the anions apart and the film unpolarised. Then r²SCAN relaxed it for up to about eight steps at one k-point, with the channel's inner planes held, and lined up the two sides by the potentials at their atoms. The insulator's edges are medians over 6 cells of the glass alone, which PET-MAD quenched and r²SCAN relaxed. They are from PBE0 with 1/ε∞ of exact exchange, in one snapshot of PET-MAD's zero-point and 300 K vibrations. The channel's edges are HSE06's at r²SCAN's lattice, with the valence edge raised as spin–orbit coupling raises r²SCAN's. The code is our DFT code, but for the channel's lattice and spin–orbit shift and the glass's ε∞, which are VASP's.", "check_against_measurements": {"summary": "This method failed its check, against internal photoemission from one group on 12 channels and photoemission from seven groups on silicon. Between channels, a change in the insulator's conduction edge over the channel's valence edge was 0.68 eV off (root mean square), where 0.5 was allowed and predicting no change gives 0.70. A change of insulator was 0.69 eV off for electrons, against 0.64, and 0.87 for holes, against 0.92. Without silica, both were about twice as far off as predicting no change. Against internal photoemission, the conduction edges of insulators other than silica lay 0.5 eV too low on silicon, on average, and 0.5 eV too high on germanium. Barriers for holes were 0.7 eV too high on average, and Al₂O₃'s and HfO₂'s on silicon 0.9 to 2.3 eV too high. Nine of the alloy channels weren't compared, SiGe among them. The channel's gap, which the barrier for electrons subtracts, is unchecked, as are the density, the permittivity and the bonds.", "properties": {}}, "caveats": ["The potential feels no long-range field, and it sets where the ions near the interface end up, and so the interface's dipole. Melting eight pairs again in r²SCAN moved their mean barriers by up to 0.7 eV, and the standard errors leave that out.", "A stack has a gap if r²SCAN gives it over 0.3 eV at its one k-point. The others are averaged in, and the mean is unsound if they are the majority.", "By our own rule, a cell is partly crystallised if its cations' strongest Bragg peak is over half a perfect crystal's. Glassy ones have 0.15 to 0.4 of it, and some lie between.", "The hybrid's gaps of these glasses can miss those of real films by about 2 eV either way. Silica's is 9.9 eV against a measured 8.9 (Afanas'ev and Stesmans, 2000)."], "this_stack": {"electron_barrier_ev": 0.34, "hole_barrier_ev": 3.196, "r2scan_gap_at_one_k_point_ev": 0.945}, "mean_of_all_stacks": {"electron_barrier_ev": 0.654, "hole_barrier_ev": 2.881, "percent_with_a_gap": 100.0}, "partly_crystallised": false, "strongest_bragg_peak_of_the_cations": 0.285, "mean_atom_of_the_channel_faces": {"bonds_to_insulator_anions": 2.062, "bonds_to_insulator_cations": 0.125, "bonds_along_the_face": 0.0, "share_with_under_four_bonds": 0.0}, "largest_force_left_ev_angstrom": 0.125, "quench_ps": 14.1, "structure_from_learned_potential": {"lattice_angstrom": [[11.336, 0.0, 0.0], [0.0, 11.336, 0.0], [0.0, 0.0, 32.373]], "sites_fractional": [["Ga", 0.9885, 0.9827, 0.4321], ["Ga", 0.2579, 0.2984, 0.4437], ["Ga", 0.0178, 0.5275, 0.4336], ["Ga", 0.2229, 0.7308, 0.4302], ["Ga", 0.5291, 0.0294, 0.4397], ["Ga", 0.7335, 0.2376, 0.4417], ["Ga", 0.4825, 0.4867, 0.4322], ["Ga", 0.7696, 0.779, 0.4285], ["As", 0.128, 0.3854, 0.3921], ["As", 0.3687, 0.1327, 0.4011], ["As", 0.1206, 0.8733, 0.3878], ["As", 0.3738, 0.6277, 0.3913], ["As", 0.6314, 0.3771, 0.395], ["As", 0.8766, 0.1327, 0.3959], ["As", 0.6268, 0.8912, 0.391], ["As", 0.8765, 0.6296, 0.3911], ["Ga", 0.0031, 0.252, 0.3508], ["Ga", 0.2571, 0.0069, 0.3518], ["Ga", 0.9985, 0.7496, 0.3465], ["Ga", 0.2524, 0.5028, 0.3477], ["Ga", 0.4969, 0.2482, 0.3532], ["Ga", 0.7562, 0.0079, 0.349], ["Ga", 0.505, 0.7562, 0.35], ["Ga", 0.7504, 0.4998, 0.3498], ["As", 0.125, 0.125, 0.3064], ["As", 0.375, 0.375, 0.3064], ["As", 0.125, 0.625, 0.3064], ["As", 0.375, 0.875, 0.3064], ["As", 0.625, 0.125, 0.3064], ["As", 0.875, 0.375, 0.3064], ["As", 0.625, 0.625, 0.3064], ["As", 0.875, 0.875, 0.3064], ["Ga", 0.0, 0.0, 0.2626], ["Ga", 0.25, 0.25, 0.2626], ["Ga", 0.0, 0.5, 0.2626], ["Ga", 0.25, 0.75, 0.2626], ["Ga", 0.5, 0.0, 0.2626], ["Ga", 0.75, 0.25, 0.2626], ["Ga", 0.5, 0.5, 0.2626], ["Ga", 0.75, 0.75, 0.2626], ["As", 0.125, 0.375, 0.2189], ["As", 0.375, 0.125, 0.2189], ["As", 0.125, 0.875, 0.2189], ["As", 0.375, 0.625, 0.2189], ["As", 0.625, 0.375, 0.2189], ["As", 0.875, 0.125, 0.2189], ["As", 0.625, 0.875, 0.2189], ["As", 0.875, 0.625, 0.2189], ["Ga", 0.0, 0.25, 0.1751], ["Ga", 0.25, 0.0, 0.1751], ["Ga", 0.0, 0.75, 0.1751], ["Ga", 0.25, 0.5, 0.1751], ["Ga", 0.5, 0.25, 0.1751], ["Ga", 0.75, 0.0, 0.1751], ["Ga", 0.5, 0.75, 0.1751], ["Ga", 0.75, 0.5, 0.1751], ["As", 0.125, 0.125, 0.1313], ["As", 0.375, 0.375, 0.1313], ["As", 0.125, 0.625, 0.1313], ["As", 0.375, 0.875, 0.1313], ["As", 0.625, 0.125, 0.1313], ["As", 0.875, 0.375, 0.1313], ["As", 0.625, 0.625, 0.1313], ["As", 0.875, 0.875, 0.1313], ["Ga", 0.9964, 0.9974, 0.0823], ["Ga", 0.2555, 0.2446, 0.0889], ["Ga", 0.0007, 0.4965, 0.09], ["Ga", 0.2526, 0.7537, 0.0837], ["Ga", 0.4922, 0.0067, 0.0863], ["Ga", 0.7479, 0.2518, 0.0851], ["Ga", 0.4952, 0.5059, 0.0878], ["Ga", 0.7522, 0.7517, 0.0892], ["As", 0.1283, 0.37, 0.0492], ["As", 0.3735, 0.1366, 0.0393], ["As", 0.1279, 0.8689, 0.0341], ["As", 0.3769, 0.6249, 0.0392], ["As", 0.6163, 0.3845, 0.0442], ["As", 0.8707, 0.1302, 0.0377], ["As", 0.6214, 0.8744, 0.0477], ["As", 0.8819, 0.6249, 0.0487], ["Ga", 0.0308, 0.2451, 0.9993], ["Ga", 0.2311, 0.0311, 0.9929], ["Ga", 0.0327, 0.6915, 0.9981], ["Ga", 0.2446, 0.4851, 0.0006], ["Ga", 0.4668, 0.3042, 0.995], ["Ga", 0.7369, 0.9908, 0.9998], ["Ga", 0.5366, 0.7281, 0.0002], ["Ga", 0.7415, 0.5181, 0.0054], ["O", 0.9525, 0.9887, 0.8934], ["Ti", 0.1365, 0.5368, 0.5147], ["O", 0.7389, 0.6951, 0.5992], ["O", 0.4082, 0.361, 0.4592], ["Ti", 0.2625, 0.6637, 0.7008], ["O", 0.886, 0.8674, 0.4571], ["Ti", 0.7945, 0.7406, 0.9455], ["Ti", 0.8837, 0.081, 0.5788], ["Ti", 0.492, 0.907, 0.5357], ["O", 0.2646, 0.1112, 0.7406], ["O", 0.9464, 0.9024, 0.7303], ["O", 0.0169, 0.8244, 0.6203], ["O", 0.5031, 0.9247, 0.4826], ["O", 0.9804, 0.1017, 0.6232], ["Ti", 0.7185, 0.5607, 0.7453], ["O", 0.936, 0.4903, 0.8841], ["Ti", 0.7819, 0.6864, 0.6569], ["O", 0.9098, 0.3154, 0.8169], ["O", 0.5016, 0.8065, 0.9528], ["Sc", 0.5254, 0.7772, 0.7153], ["O", 0.4787, 0.5585, 0.4857], ["O", 0.0521, 0.0026, 0.4862], ["O", 0.2095, 0.6187, 0.75], ["O", 0.4969, 0.0633, 0.5531], ["Ti", 0.9294, 0.2033, 0.6693], ["O", 0.6158, 0.7093, 0.6624], ["Ti", 0.0397, 0.2199, 0.8155], ["Ti", 0.1447, 0.474, 0.7615], ["Ti", 0.3788, 0.4308, 0.5156], ["O", 0.1402, 0.9486, 0.6774], ["O", 0.5294, 0.0751, 0.7997], ["Ti", 0.4261, 0.1933, 0.6675], ["Ti", 0.3115, 0.5514, 0.6078], ["O", 0.0689, 0.441, 0.7153], ["Ti", 0.9689, 0.48, 0.9394], ["Ti", 0.6015, 0.6498, 0.5062], ["O", 0.1848, 0.8842, 0.7569], ["O", 0.8149, 0.8736, 0.9722], ["O", 0.609, 0.4516, 0.7203], ["O", 0.0996, 0.8013, 0.5239], ["O", 0.8222, 0.5754, 0.6994], ["O", 0.2253, 0.4359, 0.4851], ["O", 0.0244, 0.0765, 0.7906], ["Ti", 0.5696, 0.7279, 0.6066], ["O", 0.2442, 0.7263, 0.6131], ["O", 0.8258, 0.3351, 0.6792], ["Ti", 0.6759, 0.183, 0.9307], ["O", 0.6329, 0.1781, 0.8768], ["O", 0.954, 0.1899, 0.5397], ["O", 0.2526, 0.0583, 0.5209], ["Ti", 0.6038, 0.148, 0.5915], ["O", 0.1825, 0.1962, 0.583], ["Ti", 0.9202, 0.3566, 0.5202], ["Sc", 0.173, 0.0946, 0.642], ["O", 0.2506, 0.986, 0.5989], ["O", 0.8321, 0.182, 0.935], ["Ti", 0.6026, 0.0453, 0.8479], ["O", 0.6521, 0.6984, 0.749], ["O", 0.0156, 0.3263, 0.6346], ["Sc", 0.9983, 0.1442, 0.9176], ["O", 0.9823, 0.4774, 0.4871], ["O", 0.6741, 0.6921, 0.4621], ["O", 0.1322, 0.2284, 0.4749], ["Ti", 0.0827, 0.6808, 0.6113], ["O", 0.2783, 0.5595, 0.5448], ["O", 0.4654, 0.6144, 0.6027], ["O", 0.7428, 0.9714, 0.8419], ["O", 0.0595, 0.1844, 0.7006], ["O", 0.4382, 0.9206, 0.7448], ["O", 0.3071, 0.3906, 0.737], ["Ti", 0.4261, 0.4676, 0.7103], ["O", 0.3492, 0.8407, 0.5426], ["O", 0.6245, 0.0399, 0.9583], ["O", 0.3469, 0.3899, 0.9744], ["O", 0.6311, 0.9227, 0.7045], ["O", 0.1433, 0.3027, 0.7792], ["O", 0.6268, 0.2105, 0.6458], ["Ti", 0.9498, 0.8458, 0.5122], ["O", 0.8279, 0.086, 0.682], ["O", 0.5849, 0.7709, 0.5453], ["O", 0.858, 0.7234, 0.5252], ["O", 0.6668, 0.4496, 0.6248], ["Ti", 0.0373, 0.9238, 0.7774], ["O", 0.0984, 0.6991, 0.6797], ["O", 0.841, 0.8235, 0.672], ["Ti", 0.4835, 0.9543, 0.9371], ["O", 0.3558, 0.2706, 0.5295], ["O", 0.7942, 0.7741, 0.8917], ["O", 0.7303, 0.0459, 0.7564], ["Ti", 0.7876, 0.9639, 0.7142], ["O", 0.0789, 0.2033, 0.8669], ["Ti", 0.9101, 0.471, 0.8278], ["Ti", 0.2929, 0.9553, 0.7227], ["Ti", 0.8565, 0.6097, 0.5664], ["Ti", 0.0212, 0.8416, 0.6771], ["O", 0.2762, 0.8489, 0.4632], ["Ti", 0.3379, 0.1505, 0.5627], ["Ti", 0.5659, 0.0402, 0.7467], ["O", 0.1363, 0.5202, 0.6221], ["O", 0.9163, 0.9509, 0.5525], ["Ti", 0.2275, 0.8927, 0.5117], ["O", 0.4343, 0.1796, 0.61], ["O", 0.266, 0.2386, 0.6705], ["O", 0.9379, 0.6699, 0.951], ["O", 0.1228, 0.6334, 0.4611], ["O", 0.3367, 0.8066, 0.6865], ["O", 0.1033, 0.1167, 0.9717], ["O", 0.9678, 0.8451, 0.8188], ["Ti", 0.658, 0.4203, 0.5687], ["O", 0.5801, 0.2843, 0.9557], ["O", 0.4278, 0.624, 0.726], ["Ti", 0.141, 0.3601, 0.5988], ["O", 0.6353, 0.1292, 0.4615], ["O", 0.3192, 0.5405, 0.6687], ["O", 0.5078, 0.1572, 0.7149], ["O", 0.3397, 0.0016, 0.9523], ["O", 0.3042, 0.3967, 0.5993], ["O", 0.8135, 0.312, 0.4838], ["O", 0.73, 0.0494, 0.5921], ["O", 0.0261, 0.6189, 0.5602], ["Ti", 0.1037, 0.1358, 0.5153], ["Ti", 0.3264, 0.8792, 0.6288], ["O", 0.3486, 0.0251, 0.6674], ["O", 0.0848, 0.394, 0.5481], ["O", 0.4755, 0.3578, 0.67], ["O", 0.7899, 0.5262, 0.7939], ["O", 0.5101, 0.43, 0.5513], ["O", 0.674, 0.2604, 0.562], ["O", 0.4803, 0.8659, 0.6111], ["O", 0.7002, 0.5566, 0.5359], ["O", 0.8475, 0.4359, 0.5628], ["Sc", 0.9594, 0.4708, 0.6686], ["Ti", 0.8694, 0.8937, 0.862], ["O", 0.8317, 0.4587, 0.9637], ["Ti", 0.6533, 0.3549, 0.6694], ["O", 0.1123, 0.5576, 0.9754], ["O", 0.0439, 0.5172, 0.8023], ["O", 0.9145, 0.6045, 0.6269], ["Ti", 0.1987, 0.2445, 0.7263], ["O", 0.5038, 0.9626, 0.8821], ["O", 0.0239, 0.3285, 0.9492], ["O", 0.673, 0.6505, 0.9777]]}, "structure_after_r2scan": {"lattice_angstrom": [[11.336, 0.0, 0.0], [0.0, 11.336, 0.0], [0.0, 0.0, 32.373]], "sites_fractional": [["Ga", 0.9819, 0.9726, 0.4307], ["Ga", 0.2578, 0.2898, 0.4423], ["Ga", 0.0176, 0.5238, 0.4353], ["Ga", 0.2214, 0.7275, 0.4308], ["Ga", 0.53, 0.0254, 0.4404], ["Ga", 0.7324, 0.2327, 0.4431], ["Ga", 0.4797, 0.4805, 0.4339], ["Ga", 0.7644, 0.7717, 0.43], ["As", 0.1265, 0.3836, 0.3928], ["As", 0.3692, 0.1282, 0.4014], ["As", 0.1186, 0.868, 0.3877], ["As", 0.3738, 0.6241, 0.3927], ["As", 0.6298, 0.3733, 0.3964], ["As", 0.8746, 0.1292, 0.3965], ["As", 0.6255, 0.8872, 0.3918], ["As", 0.8743, 0.6245, 0.3927], ["Ga", 0.0014, 0.2503, 0.3509], ["Ga", 0.2551, 0.0047, 0.3517], ["Ga", 0.9944, 0.7449, 0.3467], ["Ga", 0.2511, 0.5018, 0.348], ["Ga", 0.4961, 0.2465, 0.3531], ["Ga", 0.7541, 0.0055, 0.3491], ["Ga", 0.5029, 0.7536, 0.3501], ["Ga", 0.7479, 0.4969, 0.3501], ["As", 0.125, 0.125, 0.3064], ["As", 0.375, 0.375, 0.3064], ["As", 0.125, 0.625, 0.3064], ["As", 0.375, 0.875, 0.3064], ["As", 0.625, 0.125, 0.3064], ["As", 0.875, 0.375, 0.3064], ["As", 0.625, 0.625, 0.3064], ["As", 0.875, 0.875, 0.3064], ["Ga", 0.0, 0.0, 0.2626], ["Ga", 0.25, 0.25, 0.2626], ["Ga", 0.0, 0.5, 0.2626], ["Ga", 0.25, 0.75, 0.2626], ["Ga", 0.5, 0.0, 0.2626], ["Ga", 0.75, 0.25, 0.2626], ["Ga", 0.5, 0.5, 0.2626], ["Ga", 0.75, 0.75, 0.2626], ["As", 0.125, 0.375, 0.2189], ["As", 0.375, 0.125, 0.2189], ["As", 0.125, 0.875, 0.2189], ["As", 0.375, 0.625, 0.2189], ["As", 0.625, 0.375, 0.2189], ["As", 0.875, 0.125, 0.2189], ["As", 0.625, 0.875, 0.2189], ["As", 0.875, 0.625, 0.2189], ["Ga", 0.0, 0.25, 0.1751], ["Ga", 0.25, 0.0, 0.1751], ["Ga", 0.0, 0.75, 0.1751], ["Ga", 0.25, 0.5, 0.1751], ["Ga", 0.5, 0.25, 0.1751], ["Ga", 0.75, 0.0, 0.1751], ["Ga", 0.5, 0.75, 0.1751], ["Ga", 0.75, 0.5, 0.1751], ["As", 0.125, 0.125, 0.1313], ["As", 0.375, 0.375, 0.1313], ["As", 0.125, 0.625, 0.1313], ["As", 0.375, 0.875, 0.1313], ["As", 0.625, 0.125, 0.1313], ["As", 0.875, 0.375, 0.1313], ["As", 0.625, 0.625, 0.1313], ["As", 0.875, 0.875, 0.1313], ["Ga", 0.998, 0.9954, 0.0829], ["Ga", 0.2566, 0.2435, 0.0892], ["Ga", 0.0016, 0.4957, 0.0905], ["Ga", 0.2523, 0.7531, 0.0842], ["Ga", 0.4925, 0.0057, 0.0869], ["Ga", 0.7495, 0.2495, 0.0861], ["Ga", 0.4957, 0.5046, 0.0883], ["Ga", 0.7525, 0.7513, 0.0898], ["As", 0.1282, 0.3683, 0.05], ["As", 0.3759, 0.1349, 0.0399], ["As", 0.1274, 0.8655, 0.0346], ["As", 0.3762, 0.6227, 0.0401], ["As", 0.6179, 0.3811, 0.0459], ["As", 0.8711, 0.127, 0.0387], ["As", 0.6199, 0.8708, 0.0487], ["As", 0.8827, 0.6245, 0.0496], ["Ga", 0.031, 0.2406, 0.0014], ["Ga", 0.2341, 0.0264, 0.9949], ["Ga", 0.0332, 0.6862, 0.9988], ["Ga", 0.2461, 0.481, 0.0017], ["Ga", 0.4697, 0.302, 0.997], ["Ga", 0.7388, 0.9853, 0.0019], ["Ga", 0.5373, 0.7224, 0.0017], ["Ga", 0.7432, 0.5142, 0.008], ["O", 0.9526, 0.9805, 0.8965], ["Ti", 0.1357, 0.5314, 0.5159], ["O", 0.7326, 0.6884, 0.6033], ["O", 0.4043, 0.3543, 0.4613], ["Ti", 0.2593, 0.6528, 0.7069], ["O", 0.8808, 0.8607, 0.4586], ["Ti", 0.7943, 0.7346, 0.948], ["Ti", 0.8847, 0.0777, 0.5806], ["Ti", 0.4862, 0.9003, 0.5365], ["O", 0.2639, 0.0972, 0.7464], ["O", 0.9481, 0.8955, 0.7346], ["O", 0.0132, 0.8182, 0.625], ["O", 0.5008, 0.9208, 0.4839], ["O", 0.9793, 0.0967, 0.6258], ["Ti", 0.7137, 0.5455, 0.7489], ["O", 0.9276, 0.4795, 0.8867], ["Ti", 0.7766, 0.679, 0.661], ["O", 0.9058, 0.2964, 0.8224], ["O", 0.5021, 0.8005, 0.9543], ["Sc", 0.524, 0.765, 0.7206], ["O", 0.4751, 0.5513, 0.4877], ["O", 0.0482, 0.9945, 0.4843], ["O", 0.2066, 0.6052, 0.7559], ["O", 0.4928, 0.0543, 0.5564], ["Ti", 0.9282, 0.1953, 0.6727], ["O", 0.6104, 0.7031, 0.6665], ["Ti", 0.0397, 0.2075, 0.8198], ["Ti", 0.1365, 0.4619, 0.766], ["Ti", 0.3749, 0.4232, 0.517], ["O", 0.1457, 0.9375, 0.6806], ["O", 0.5317, 0.0698, 0.803], ["Ti", 0.4293, 0.1775, 0.671], ["Ti", 0.307, 0.5449, 0.6118], ["O", 0.0582, 0.4369, 0.7197], ["Ti", 0.9696, 0.4729, 0.9421], ["Ti", 0.5967, 0.6424, 0.5092], ["O", 0.1859, 0.869, 0.761], ["O", 0.8171, 0.8674, 0.9745], ["O", 0.605, 0.4389, 0.723], ["O", 0.0942, 0.793, 0.5229], ["O", 0.8151, 0.5646, 0.7026], ["O", 0.2223, 0.43, 0.4874], ["O", 0.0272, 0.0618, 0.7961], ["Ti", 0.5638, 0.7204, 0.6103], ["O", 0.2404, 0.72, 0.6164], ["O", 0.8206, 0.3234, 0.6823], ["Ti", 0.678, 0.1758, 0.9335], ["O", 0.638, 0.1705, 0.8792], ["O", 0.954, 0.1871, 0.5413], ["O", 0.2379, 0.0538, 0.5259], ["Ti", 0.6008, 0.139, 0.5931], ["O", 0.1852, 0.1941, 0.5921], ["Ti", 0.9176, 0.3538, 0.5224], ["Sc", 0.1684, 0.0902, 0.6466], ["O", 0.2533, 0.9837, 0.6043], ["O", 0.8342, 0.174, 0.9392], ["Ti", 0.6064, 0.0381, 0.8511], ["O", 0.6477, 0.6827, 0.7542], ["O", 0.0112, 0.3204, 0.6387], ["Sc", 0.9998, 0.1368, 0.9211], ["O", 0.9812, 0.4751, 0.4896], ["O", 0.672, 0.6898, 0.4664], ["O", 0.132, 0.2213, 0.4739], ["Ti", 0.0794, 0.6745, 0.6146], ["O", 0.2753, 0.5477, 0.5482], ["O", 0.4618, 0.6045, 0.6073], ["O", 0.7465, 0.9644, 0.8431], ["O", 0.0601, 0.174, 0.7034], ["O", 0.4399, 0.9096, 0.7501], ["O", 0.3038, 0.3786, 0.7405], ["Ti", 0.4213, 0.4555, 0.7135], ["O", 0.3411, 0.839, 0.5435], ["O", 0.6247, 0.0329, 0.9602], ["O", 0.3497, 0.3863, 0.9759], ["O", 0.6348, 0.9091, 0.7116], ["O", 0.14, 0.291, 0.7824], ["O", 0.6214, 0.1978, 0.6487], ["Ti", 0.9448, 0.8405, 0.5133], ["O", 0.8292, 0.0746, 0.6843], ["O", 0.5744, 0.7623, 0.5488], ["O", 0.852, 0.7237, 0.5306], ["O", 0.6621, 0.4403, 0.6281], ["Ti", 0.0393, 0.9099, 0.7822], ["O", 0.0974, 0.6924, 0.6846], ["O", 0.8398, 0.8124, 0.6774], ["Ti", 0.4855, 0.9478, 0.9387], ["O", 0.3474, 0.2663, 0.5346], ["O", 0.7903, 0.7697, 0.8941], ["O", 0.7339, 0.0454, 0.7593], ["Ti", 0.7906, 0.9566, 0.7186], ["O", 0.0846, 0.1944, 0.8703], ["Ti", 0.9028, 0.4531, 0.8318], ["Ti", 0.2951, 0.9426, 0.7278], ["Ti", 0.852, 0.6051, 0.5704], ["Ti", 0.022, 0.8339, 0.6812], ["O", 0.2745, 0.8481, 0.4637], ["Ti", 0.3298, 0.1438, 0.5674], ["Ti", 0.5693, 0.0313, 0.7509], ["O", 0.131, 0.5151, 0.626], ["O", 0.9264, 0.9508, 0.5542], ["Ti", 0.2202, 0.8887, 0.5115], ["O", 0.432, 0.1711, 0.6131], ["O", 0.2689, 0.2238, 0.6761], ["O", 0.9375, 0.663, 0.9518], ["O", 0.1247, 0.6278, 0.4626], ["O", 0.3357, 0.7947, 0.6918], ["O", 0.1043, 0.1108, 0.9742], ["O", 0.9693, 0.8296, 0.8226], ["Ti", 0.6532, 0.4137, 0.5715], ["O", 0.584, 0.2785, 0.958], ["O", 0.4245, 0.6109, 0.7309], ["Ti", 0.1359, 0.356, 0.6022], ["O", 0.6344, 0.1246, 0.4636], ["O", 0.3139, 0.5325, 0.6733], ["O", 0.513, 0.1488, 0.7188], ["O", 0.3428, 0.997, 0.9542], ["O", 0.2994, 0.3908, 0.606], ["O", 0.8118, 0.3077, 0.4861], ["O", 0.7314, 0.0447, 0.5936], ["O", 0.0223, 0.6149, 0.5643], ["Ti", 0.0935, 0.1266, 0.5125], ["Ti", 0.322, 0.8725, 0.6344], ["O", 0.3555, 0.013, 0.6733], ["O", 0.0821, 0.3889, 0.551], ["O", 0.4717, 0.3457, 0.6736], ["O", 0.7826, 0.5064, 0.7973], ["O", 0.506, 0.4249, 0.5538], ["O", 0.6687, 0.2538, 0.5641], ["O", 0.474, 0.856, 0.6162], ["O", 0.6964, 0.5521, 0.5398], ["O", 0.8446, 0.4306, 0.5657], ["Sc", 0.9519, 0.4636, 0.6721], ["Ti", 0.8701, 0.8854, 0.8652], ["O", 0.8356, 0.4495, 0.9677], ["Ti", 0.6486, 0.3436, 0.6722], ["O", 0.1122, 0.5521, 0.9763], ["O", 0.0368, 0.5025, 0.8069], ["O", 0.9093, 0.5989, 0.6307], ["Ti", 0.201, 0.2305, 0.731], ["O", 0.5077, 0.9533, 0.8834], ["O", 0.0269, 0.3224, 0.9509], ["O", 0.6735, 0.6445, 0.9793]]}, "definitions": "The barrier for holes is the channel's valence edge less the insulator's, and that for electrons is the insulator's conduction edge less the channel's. By our own rule, the glass's valence edge passes over one filled level for every 20 anions, which in oxides usually puts it 0.2 to 0.7 eV under the highest, and with nitrogen can put it further. Its conduction edge passes over up to as many empty levels that are spread over fewer than ten atoms.", "run_times": ["r²SCAN and HSE06 on the channel's crystal in our DFT code (8 atoms): 46 s on 16 vCPUs (Intel Xeon).", "melt, quench and vibrations of the glass with PET-MAD, 6 runs (106 atoms): 1,578 to 1,669 s each on 4 vCPUs (AMD EPYC).", "r²SCAN relaxation of the glass in our DFT code, 6 runs (106 atoms): 140 to 824 s each on 16 vCPUs (AMD EPYC, Intel Xeon).", "levels of the glass in our DFT code, once with HSE06 and twice with dielectric-dependent PBE0, 6 runs (106 atoms): 296 to 1,146 s each on 16 vCPUs (AMD EPYC, Intel Xeon).", "melt and quench of the insulator on the channel with PET-MAD, 10 runs (230 atoms): 1,142 to 4,284 s each on 16 vCPUs (AMD EPYC).", "r²SCAN relaxation of the stack in our DFT code, 10 runs (230 atoms): 232 to 884 s each on 16 vCPUs (AMD EPYC, Intel Xeon)."]}